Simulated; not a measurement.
{"formula": "BPSe4", "space_group": "I-4", "property": "spin–orbit splittings at the band edges", "method": {"name": "r²SCAN with spin–orbit coupling", "program": "dft", "known_error": "In our tests on 11 semiconductors with no atom heavier than tellurium, r²SCAN's split-off energies were typically 5% under the measured ones (in Carrier and Wei, arXiv:cond-mat/0403409), while its gaps are usually too narrow, and its spin splittings have had only one test against measurement (Sakano et al., arXiv:1205.3005)."}, "notes": ["The bands, and so the gap, were made self-consistent with spin–orbit coupling, with no atom moved.", "Coordinates of k are in the reciprocal axes of the conventional cell.", "The remaining notes are on the crystal's structure and ground state.", "The gap in r²SCAN is typically 20 to 30% too narrow, by our tests."], "caution": "Some of these results are doubtful; see the notes after them.", "values": {"r²SCAN_gap_without_the_coupling_eV": 1.5, "r²SCAN_gap_with_the_coupling_eV": 1.46, "valence_top_at": "near k = (0.02, 0.02, 0)", "conduction_bottom_at": "zone-boundary point k = (0, 0, 1)", "valence_spin_splitting_meV": 27, "valence_spin_splitting_coefficient_α_eV_Å": 0.42, "conduction_spin_splitting_meV": 0, "conduction_spin_splitting_coefficient_α_eV_Å": 0.07}, "structure": {"cell": {"a": 5.707, "c": 8.546}, "sites": [["B", "2a", 0, 0, 0], ["P", "2c", 0, 0.5, 0.25], ["Se", "8g", 0.2113, 0.234, 0.1181]], "relaxed_in": "r²SCAN", "starting_structure": "a calculated one from the Open Quantum Materials Database"}, "ground_state": {"method": "r²SCAN", "program": "dft", "energy_above_hull_meV_per_atom": 22, "magnetic_order": "none"}, "notes_on_the_results": {"notes": ["Without the coupling, the valence edge at Γ has three levels within 648 meV. With it, the second pair of levels there lies 570 meV lower than the first, and the third 861 meV lower. The closest fit to one threefold level has a split-off energy of 382 meV. That doesn't count as a value, since levels so far apart may be unrelated, and fit by chance.", "Without the coupling, the conduction edge isn't a threefold level that lies clear of the other bands, so it gets no split-off energy.", "Spins at the valence edge: the band's two branches lie 27 meV apart. The edge lies 0.032 Å⁻¹ from Γ, where time reversal makes them meet, and 6.5 meV higher than the band there. Near Γ they part by 2αk, with a linear coefficient α of 0.42 eV Å across [0 0 1] and next to nothing along it. The spins turn the opposite way to k as k goes round the point, in Dresselhaus's pattern. Their component along any one axis makes up at most 50% of their squared length, with each direction of k weighted by its splitting squared. Rashba's pattern makes up 0% of the spins' squared length, with the same weights.", "Spins at the conduction edge: the band's two branches lie within 1 meV of each other. Near the zone-boundary point k = (0, 0, 1) they part by 2αk, with a linear coefficient α of 0.07 eV Å across [0 0 1] and next to nothing along it. The spins turn the opposite way to k as k goes round the point, in Dresselhaus's pattern. Their component along any one axis makes up at most 50% of their squared length, with each direction of k weighted by its splitting squared. Rashba's pattern makes up 0% of the spins' squared length, with the same weights."]}, "run_times": {"this_property": ["r²SCAN+SOC single point with band energies (6 atoms, 4×4×4 k-mesh, with a search for the band edges over many further k-points): 12 s on 16 vCPUs (AMD EPYC)."]}}